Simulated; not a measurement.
{"formula": "La5TeS4", "space_group": "Immm", "property": "plasma frequency and Fermi velocity", "method": {"name": "r²SCAN+rVV10", "program": "The DFT code and BoltzTraP2 26.3.1", "known_error": "In our tests on 28 metals, its plasma frequencies missed the measured ones by 13% in the median and were mostly too high, most of all in the magnets Fe and FeSn, at 1.7 and 2.6 times the measured."}, "notes": ["BoltzTraP2 interpolated the bands from 2645 irreducible k-points. The sums over the Fermi surface are at 300 K, without spin–orbit coupling. The plasma frequency is Drude's, unscreened. All electrons are taken to have one mean free path λ, which isn't calculated. Correlations that make electrons heavier are left out."], "values": {"plasma_frequency_eV": 4.79, "rms_fermi_velocity_1e5_m_per_s": 6.47, "resistivity_times_mean_free_path_1e-16_ohm_m2": 14.8, "lowest_plasma_frequency_eV": 4.47, "highest_plasma_frequency_eV": 5.13, "resistivity_times_mean_free_path_along_best_axis_1e-16_ohm_m2": 13.3, "resistivity_times_mean_free_path_along_worst_axis_1e-16_ohm_m2": 16.7}, "structure": {"cell": {"a": 4.208, "b": 6.025, "c": 21.253}, "sites": [["La", "2a", 0, 0, 0], ["La", "4i", 0, 0, 0.1991], ["La", "4i", 0, 0, 0.3885], ["Te", "2d", 0.5, 0, 0.5], ["S", "4j", 0.5, 0, 0.1007], ["S", "4j", 0.5, 0, 0.295]], "relaxed_in": "r²SCAN+rVV10", "starting_structure": "a calculated one from the Alexandria database"}, "ground_state": {"method": "r²SCAN+rVV10", "program": "dft", "energy_above_hull_meV_per_atom": 53, "magnetic_order": "none"}, "notes_on_the_results": {"notes": ["The plasma frequency is 5.13 eV along b, 4.73 along a and 4.47 along c, with a root mean square of 4.79. On their own k-mesh, these sums have 0.56 states per eV and atom at the Fermi level.", "The resistivity times λ is 13.3 × 10⁻¹⁶ Ω m² along b, 14.9 along a and 16.7 along c, with a harmonic mean of 14.8."]}, "run_times": {"this_property": ["r²SCAN+rVV10 single point with band energies, 10 runs (10 atoms, 160 k-points): from 11 s (bands at 65 k-points) to 54 s (bands at 1,322 k-points) on 16 vCPUs (AMD EPYC), summing to 5.0 min.", "BoltzTraP2, band interpolation and Boltzmann transport, 5 runs (10 atoms, 7 bands): from 5 s (142 irreducible k-points) to 38 s (2,645 irreducible k-points) on 4 vCPUs (AMD EPYC), summing to 62 s.", "Together these used 84 vCPU-minutes."]}}